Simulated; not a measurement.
{"formula": "Tl3Mg2SbS6", "space_group": "C2/m", "property": "spin–orbit splittings at the band edges", "method": {"name": "r²SCAN with spin–orbit coupling", "program": "dft", "known_error": "In our tests on 11 semiconductors with no atom heavier than tellurium, r²SCAN's split-off energies were typically 5% under the measured ones (in Carrier and Wei, arXiv:cond-mat/0403409), while its gaps are usually too narrow, and its spin splittings have had only one test against measurement (Sakano et al., arXiv:1205.3005)."}, "notes": ["The bands, and so the gap, were made self-consistent with spin–orbit coupling, with no atom moved.", "The crystal has an inversion, which with time reversal keeps every level twofold, so no band's spins are split.", "Coordinates of k are in the reciprocal axes of the conventional cell."], "caution": "The crystal's structure or ground state is in some doubt; see the notes after the results.", "values": {"r²SCAN_gap_without_the_coupling_eV": 0.19, "r²SCAN_gap_with_the_coupling_eV": 0.16, "valence_top_at": "zone-boundary point k = (0, 0, 0.5)", "conduction_bottom_at": "zone-boundary point k = (0, 1, 0.5)", "valence_spin_splitting_meV": 0, "valence_spin_splitting_coefficient_α_eV_Å": 0, "conduction_spin_splitting_meV": 0, "conduction_spin_splitting_coefficient_α_eV_Å": 0}, "structure": {"cell": {"a": 6.595, "b": 11.396, "c": 7.736, "beta": 106.19}, "sites": [["Tl", "2a", 0, 0, 0], ["Tl", "4g", 0, 0.3273, 0], ["Mg", "4h", 0, 0.1666, 0.5], ["Sb", "2d", 0, 0.5, 0.5], ["S", "4i", 0.2439, 0, 0.6951], ["S", "8j", 0.223, 0.3402, 0.6848]], "relaxed_in": "r²SCAN", "starting_structure": "a calculated one from the Alexandria database"}, "ground_state": {"method": "r²SCAN", "program": "dft", "energy_above_hull_meV_per_atom": 38, "magnetic_order": "none"}, "notes_on_the_results": {"notes": ["Without the coupling, neither edge is a threefold level that lies clear of the other bands, so no split-off energy is given.", "The remaining notes are on the crystal's structure and ground state.", "In r²SCAN, a gap as narrow as this crystal's is often half the real one, or less."]}, "run_times": {"this_property": ["r²SCAN+SOC single point with band energies (12 atoms, 63 k-points, with a search for the band edges over many further k-points): 22 s on 16 vCPUs (Intel Xeon)."]}}